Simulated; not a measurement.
{"formula": "Cu6GeMoS8", "space_group": "F-43m", "property": "spin–orbit splittings at the band edges", "method": {"name": "r²SCAN with spin–orbit coupling", "program": "dft", "known_error": "In our tests on 11 semiconductors with no atom heavier than tellurium, r²SCAN's split-off energies were typically 5% under the measured ones (in Carrier and Wei, arXiv:cond-mat/0403409), while its gaps are usually too narrow, and its spin splittings have had only one test against measurement (Sakano et al., arXiv:1205.3005)."}, "notes": ["The bands, and so the gap, were made self-consistent with spin–orbit coupling, with no atom moved.", "Coordinates of k are in the reciprocal axes of the conventional cell.", "The remaining notes are on the crystal's structure and ground state.", "r²SCAN puts Cu's and Ag's filled d levels too high, so such a compound's gap is typically 0.6 to 1.1 eV too narrow, and can close."], "caution": "Some of these results are doubtful; see the notes after them.", "values": {"r²SCAN_gap_without_the_coupling_eV": 0.14, "r²SCAN_gap_with_the_coupling_eV": 0.13, "valence_top_at": "near k = (0.98, 0.02, 0.02)", "conduction_bottom_at": "near k = (0.62, 0, 0)", "valence_spin_splitting_meV": 4, "valence_spin_splitting_coefficient_α_eV_Å": 0.12, "conduction_spin_splitting_meV": 0}, "structure": {"cell": {"a": 10.503}, "sites": [["Cu", "24f", 0.2492, 0, 0], ["Ge", "4c", 0.25, 0.25, 0.25], ["Mo", "4d", 0.75, 0.75, 0.75], ["S", "16e", 0.1264, 0.1264, 0.1264], ["S", "16e", 0.6263, 0.6263, 0.6263]], "relaxed_in": "r²SCAN", "starting_structure": "a calculated one, made by putting other elements into a structure from the Materials Project or the Crystallography Open Database and relaxing it with the learned potential PET-OMat"}, "ground_state": {"method": "r²SCAN", "program": "dft", "energy_above_hull_meV_per_atom": 47, "magnetic_order": "none"}, "notes_on_the_results": {"notes": ["r²SCAN's gap with the coupling, 0.13 eV, is well under HSE06's with spin–orbit coupling, 0.63, which can make the spin splittings many times too large.", "Without the coupling, neither edge is a threefold level that lies clear of the other bands, so no split-off energy is given.", "Spins at the valence edge: the band's two branches lie 4.2 meV apart. The edge lies 0.022 Å⁻¹ from X, where time reversal makes them meet, and under 1 meV higher than the band there. Near X they part by 2αk, with a linear coefficient α of 0.12 eV Å across [1 0 0] and next to nothing along it. The spins turn the opposite way to k as k goes round the point, in Dresselhaus's pattern. Their component along any one axis makes up at most 50% of their squared length, with each direction of k weighted by its splitting squared. The points that are equivalent to it, or nearly, have other axes, and over them all the share is 33%. Rashba's pattern makes up 0% of the spins' squared length, with the same weights.", "Spins at the conduction edge: the band's two branches lie within 1 meV of each other. The edge is a valley away from the k-points at which time reversal makes them meet, so it has no linear coefficient. Of such points the band comes nearest to the edge at X, 119 meV higher, near which its branches part by 2αk, with α of 0.15 eV Å across [1 0 0] and next to nothing along it.", "The remaining notes are on the crystal's structure and ground state.", "The crystal lies 47 meV per atom above another structure of this formula, one built by analogy with a form of Cu₆GeWS₈, in space group P6_3mc."]}, "run_times": {"this_property": ["r²SCAN+SOC single point with band energies (16 atoms, 4×4×4 k-mesh, with a search for the band edges over many further k-points): 35 s on 16 vCPUs (AMD EPYC)."]}}